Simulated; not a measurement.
{"formula": "CaZrS3", "space_group": "Pnma", "property": "phonon spectrum", "method": {"name": "harmonic phonons by finite displacements in r²SCAN", "program": "The DFT code for the forces and phonopy 4.13 for the interpolation, with our own scripts for the force constants and sums", "known_error": "In our tests of r²SCAN on insulators without moments, the highest optical frequency at Γ, without any longitudinal shift, was typically 1.3% from the measured one (91 crystals) and the entropy at 298 K 1.2% (62), with nine in ten within about 6 and 4%, but one soft polar mode was 30% too low."}, "notes": ["The force constants are from frozen waves at 8 distinct wavevectors, on a superlattice that is at least 13 Å across.", "The LO–TO splitting is from Born charges and ε∞ found by perturbation theory with r²SCAN.", "The sums over the modes are given whether or not the crystal survives to each temperature, and leave out anharmonicity and thermal expansion.", "An instability between the calculated wavevectors could be missed, as could a weak one to a uniform strain.", "The Debye temperature is that of a Debye spectrum with the same mean frequency, and can lie far from the usual one, which rests on the sound waves.", "The dispersion's lines are in the reciprocal axes of the conventional cell, and run from Γ up to the wave that doubles the primitive cell. A point with * is interpolated, which is least sure for the lowest branches, and can make a real mode imaginary. At ζ = 0 the longitudinal modes have their shift for that direction.", "Wavevectors q are in the reciprocal axes of the conventional cell.", "The remaining notes are on the crystal's structure and ground state.", "The gap in r²SCAN is typically 20 to 30% too narrow, by our tests."], "structure": {"cell": {"a": 7.056, "b": 9.623, "c": 6.556}, "sites": [["Ca", "4c", 0.0921, 0.25, 0.4671], ["Zr", "4a", 0, 0, 0], ["S", "4c", 0.4648, 0.25, 0.6253], ["S", "8d", 0.1904, 0.5635, 0.683]], "relaxed_in": "r²SCAN", "starting_structure": "a calculated one from the Materials Project"}, "values": {"has_imaginary_modes": false, "highest_frequency_cm-1": 405, "optical_frequencies_at_gamma_cm-1": [40, 62, 81, 86, 90, 94, 94, 99, 106, 111, 116, 116, 120, 122, 137, 139, 141, 149, 154, 157, 157, 157, 160, 161, 167, 176, 179, 182, 201, 206, 208, 210, 211, 224, 228, 234, 236, 237, 248, 253, 254, 258, 261, 262, 268, 270, 272, 282, 283, 288, 294, 297, 299, 306, 375, 391, 405], "frequencies_at_zone_boundary_cm-1": {"q = (0, 1/2, 0)": [40, 40, 55, 55, 80, 80, 87, 87, 101, 101, 108, 108, 112, 112, 119, 119, 136, 136, 139, 139, 151, 151, 154, 154, 166, 166, 172, 172, 187, 187, 192, 192, 208, 208, 209, 209, 220, 220, 243, 243, 249, 249, 250, 250, 255, 255, 259, 259, 278, 278, 286, 286, 293, 293, 302, 302, 383, 383, 400, 400], "q = (1/2, 0, 1/2)": [47, 47, 62, 62, 68, 68, 83, 83, 83, 83, 108, 108, 110, 110, 114, 114, 134, 134, 141, 141, 142, 142, 147, 147, 166, 166, 172, 172, 188, 188, 198, 198, 204, 204, 216, 216, 232, 232, 233, 233, 246, 246, 254, 254, 262, 262, 271, 271, 273, 273, 282, 282, 288, 288, 299, 299, 379, 379, 390, 390], "q = (0, 0, 1/2)": [57, 57, 72, 72, 76, 76, 76, 76, 102, 102, 103, 103, 126, 126, 128, 128, 144, 144, 149, 149, 152, 152, 158, 158, 172, 172, 180, 180, 186, 186, 186, 186, 205, 205, 206, 206, 220, 220, 227, 227, 234, 234, 248, 248, 263, 263, 277, 277, 279, 279, 286, 286, 293, 293, 294, 294, 389, 389, 395, 395], "q = (0, 1/2, 1/2)": [58, 58, 72, 72, 79, 79, 92, 92, 99, 99, 101, 101, 134, 134, 143, 143, 146, 146, 147, 147, 160, 160, 166, 166, 170, 170, 176, 176, 179, 179, 187, 187, 199, 199, 209, 209, 216, 216, 225, 225, 236, 236, 244, 244, 264, 264, 267, 267, 287, 287, 289, 289, 289, 289, 294, 294, 394, 394, 396, 396], "q = (1/2, 1/2, 0)": [63, 63, 63, 63, 97, 97, 97, 97, 99, 99, 99, 99, 133, 133, 133, 133, 153, 153, 153, 153, 163, 163, 163, 163, 171, 171, 171, 171, 189, 189, 189, 189, 198, 198, 198, 198, 217, 217, 217, 217, 241, 241, 241, 241, 264, 264, 264, 264, 289, 289, 289, 289, 296, 296, 296, 296, 398, 398, 398, 398], "q = (1/2, 0, 0)": [66, 66, 69, 69, 71, 71, 89, 89, 101, 101, 121, 121, 124, 124, 129, 129, 137, 137, 141, 141, 149, 149, 158, 158, 164, 164, 182, 182, 189, 189, 190, 190, 195, 195, 211, 211, 222, 222, 224, 224, 236, 236, 248, 248, 268, 268, 270, 270, 278, 278, 293, 293, 293, 293, 300, 300, 395, 395, 396, 396], "q = (1/2, 1/2, 1/2)": [67, 67, 67, 67, 80, 80, 80, 80, 90, 90, 90, 90, 114, 114, 114, 114, 142, 142, 142, 142, 156, 156, 156, 156, 177, 177, 177, 177, 197, 197, 197, 197, 205, 205, 205, 205, 222, 222, 222, 222, 247, 247, 247, 247, 267, 267, 267, 267, 282, 282, 282, 282, 295, 295, 295, 295, 388, 388, 388, 388]}, "dispersion_cm-1": {"(ζ, 0, 0)": {"ζ = 0": [0, 0, 0, 40, 62, 81, 86, 90, 94, 99, 102, 106, 116, 116, 120, 122, 135, 137, 139, 143, 149, 154, 157, 157, 157, 161, 161, 167, 176, 179, 182, 201, 206, 210, 210, 224, 228, 234, 236, 237, 246, 248, 253, 254, 260, 261, 262, 268, 271, 281, 282, 288, 294, 297, 299, 306, 375, 391, 397, 405], "ζ = 1/4*": [41, 41, 53, 71, 78, 81, 88, 92, 94, 96, 111, 111, 115, 116, 122, 126, 127, 137, 138, 144, 146, 148, 154, 161, 161, 174, 175, 176, 180, 181, 183, 198, 204, 205, 207, 220, 225, 230, 230, 231, 237, 240, 249, 253, 260, 264, 268, 272, 278, 279, 282, 289, 295, 298, 298, 305, 380, 393, 397, 404], "ζ = 1/2": [66, 66, 69, 69, 71, 71, 89, 89, 101, 101, 121, 121, 124, 124, 129, 129, 137, 137, 141, 141, 149, 149, 158, 158, 164, 164, 182, 182, 189, 189, 190, 190, 195, 195, 211, 211, 222, 222, 224, 224, 236, 236, 248, 248, 268, 268, 270, 270, 278, 278, 293, 293, 293, 293, 300, 300, 395, 395, 396, 396]}, "(0, ζ, 0)": {"ζ = 0": [0, 0, 0, 40, 66, 81, 86, 90, 94, 95, 99, 106, 111, 116, 116, 120, 137, 139, 141, 149, 154, 157, 157, 157, 160, 160, 161, 167, 176, 182, 198, 201, 206, 208, 210, 211, 228, 234, 236, 237, 244, 248, 253, 254, 258, 261, 262, 268, 271, 272, 283, 288, 294, 297, 299, 306, 375, 386, 391, 405], "ζ = 1/4*": [23, 31, 44, 54, 65, 86, 87, 87, 89, 101, 102, 104, 109, 116, 123, 124, 134, 136, 137, 141, 150, 154, 156, 158, 162, 163, 167, 173, 181, 181, 199, 201, 202, 205, 209, 214, 222, 228, 239, 241, 246, 250, 251, 252, 255, 257, 260, 268, 273, 275, 281, 290, 292, 296, 300, 304, 378, 386, 394, 404], "ζ = 1/2": [40, 40, 55, 55, 80, 80, 87, 87, 101, 101, 108, 108, 112, 112, 119, 119, 136, 136, 139, 139, 151, 151, 154, 154, 166, 166, 172, 172, 187, 187, 192, 192, 208, 208, 209, 209, 220, 220, 243, 243, 249, 249, 250, 250, 255, 255, 259, 259, 278, 278, 286, 286, 293, 293, 302, 302, 383, 383, 400, 400]}, "(0, 0, ζ)": {"ζ = 0": [0, 0, 0, 40, 62, 81, 90, 93, 94, 94, 106, 111, 116, 116, 120, 120, 122, 137, 139, 141, 154, 155, 157, 157, 160, 161, 167, 176, 179, 182, 190, 201, 206, 208, 210, 211, 224, 230, 234, 236, 237, 248, 254, 258, 261, 262, 268, 271, 272, 277, 282, 283, 288, 297, 299, 306, 375, 386, 391, 405], "ζ = 1/4*": [32, 44, 57, 66, 74, 75, 84, 89, 96, 97, 99, 103, 117, 121, 126, 128, 128, 129, 143, 143, 152, 156, 158, 162, 170, 171, 172, 179, 179, 186, 191, 198, 199, 205, 209, 214, 217, 230, 230, 234, 234, 236, 251, 253, 256, 270, 272, 273, 276, 279, 281, 284, 290, 296, 297, 302, 381, 387, 390, 404], "ζ = 1/2": [57, 57, 72, 72, 76, 76, 76, 76, 102, 102, 103, 103, 126, 126, 128, 128, 144, 144, 149, 149, 152, 152, 158, 158, 172, 172, 180, 180, 186, 186, 186, 186, 205, 205, 206, 206, 220, 220, 227, 227, 234, 234, 248, 248, 263, 263, 277, 277, 279, 279, 286, 286, 293, 293, 294, 294, 389, 389, 395, 395]}}, "density_of_states": {"bin_width_cm-1": 25, "percent_of_modes": [0, 1, 6, 10, 8, 10, 10, 9, 9, 9, 8, 13, 1, 0, 0, 6, 1]}, "mean_frequency_cm-1": 196, "mean_frequency_by_element_cm-1": {"Ca": 155, "Zr": 155, "S": 223}, "debye_temperature_of_the_mean_frequency_K": 375, "widest_gap_cm-1": 69, "branch_groups": [{"branches": 56, "range_cm-1": [0, 306], "kinetic_energy_percent": {"S": 58, "Ca": 21, "Zr": 21}}, {"branches": 4, "range_cm-1": [375, 405], "kinetic_energy_percent": {"S": 91}}], "zero_point_energy_meV_per_atom": 36.4, "vibrational_free_energy_meV_per_atom": {"50 K": 36, "100 K": 33, "200 K": 17, "298 K": -10, "600 K": -134, "1000 K": -357}, "vibrational_entropy_J_per_K_mol_atoms": {"50 K": 2.6, "100 K": 9.3, "200 K": 21.6, "298 K": 30.3, "600 K": 47.0, "1000 K": 59.5}, "isochoric_heat_capacity_J_per_K_mol_atoms": {"50 K": 5.7, "100 K": 13.9, "200 K": 20.8, "298 K": 22.9, "600 K": 24.4, "1000 K": 24.7}, "isochoric_specific_heat_at_298_K_J_per_g_K": 0.503, "mean_on_site_force_constant_N_per_m": {"Ca": 66, "Zr": 163, "S": 108}, "rms_displacement_along_one_axis_at_298_K_Å": {"Ca": 0.117, "Zr": 0.089, "S": 0.099}, "rms_displacement_along_one_axis_at_0_K_Å": {"Ca": 0.057, "Zr": 0.04, "S": 0.054}, "rms_displacement_by_axis_at_298_K_Å": {"Ca": {"a": 0.096, "b": 0.134, "c": 0.118}, "Zr": {"a": 0.085, "b": 0.087, "c": 0.094}, "S": {"a": 0.094, "b": 0.102, "c": 0.1}}}, "ground_state": {"method": "r²SCAN", "program": "dft", "energy_above_hull_meV_per_atom": 29, "magnetic_order": "none"}, "notes_on_the_results": {"notes": ["The optical frequencies at Γ are without the shift of the longitudinal modes, which takes none above the highest.", "The zone's boundary is listed only where a wave doubles the cell. The softest mode there has 50% of its kinetic energy on Zr, 34% on S and 16% on Ca, and moves the atoms mostly along c. Zr moves furthest."]}, "run_times": {"this_property": ["r²SCAN single point (20 atoms, 64 k-points): 30 s on 4 vCPUs (AMD EPYC).", "r²SCAN single point, 80 runs: from 15 s (20 atoms, 64 k-points) to 98 s (40 atoms, 32 k-points) on 16 vCPUs, summing to 40 min.", "r²SCAN DFPT permittivity and Born charges with their ground state (20 atoms, 36 k-points, 210-point k-mesh for the density and further k-points of its own for the field's response): 2.0 min on 16 vCPUs (AMD EPYC).", "phonopy, phonon spectrum and thermal properties from given force constants (20 atoms): 4 s on 4 vCPUs (AMD EPYC).", "phonopy, phonon density of states from given force constants (20 atoms): 3 s on 4 vCPUs (AMD EPYC).", "phonopy, phonon dispersion from given force constants (20 atoms): 2 s on 4 vCPUs (AMD EPYC).", "Together these used 11 vCPU-hours."]}}